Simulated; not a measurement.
{"material": "amorphous Ge₂₃As₇Se₃₉S₃₁", "nominal_atomic_percent": {"As": 7.0, "Ge": 23.0, "S": 31.0, "Se": 39.0}, "how_its_cells_were_made": "A learned potential (a NEP) cooled 6 melts of about 100 atoms (starting temperature 1200 K) at 0.7 K/ps, under 0.3 GPa, and another, PET-MAD, annealed them. VASP, in r²SCAN+rVV10 without spin, then relaxed each glass's atoms and volume at 0 K. The melts were cooled under a load, which was chosen to bring six trial glasses near their measured densities. So fast a quench leaves more disorder than a real glass has, and the composition may really crystallise or unmix.", "cell": "Number 5 of 6. One cell's values scatter about the glass's.", "atoms_in_the_cell": {"As": 6, "Ge": 23, "S": 31, "Se": 39}, "structure": {"method": "A learned potential's quench, last relaxed in r²SCAN+rVV10 by our DFT code.", "cubic_cell_side_angstrom": 14.231, "positions_angstrom": {"As": [[4.93, 9.71, 1.11], [10.55, 4.37, 6.54], [4.72, 4.4, 3.47], [8.67, 10.95, 6.2], [10.03, 5.87, 10.7], [13.29, 1.2, 2.9]], "Ge": [[3.58, 6.4, 1.41], [0.92, 0.09, 9.19], [12.78, 8.01, 1.55], [0.46, 9.85, 13.65], [12.48, 9.36, 4.75], [4.16, 0.42, 0.8], [4.76, 4.11, 10.3], [13.5, 6.42, 10.45], [12.92, 12.77, 12.83], [12.52, 6.79, 7.11], [4.46, 5.24, 6.92], [12.51, 11.36, 1.82], [11.94, 3.74, 12.35], [6.82, 13.57, 13.05], [5.25, 1.58, 6.16], [5.46, 2.57, 12.84], [6.27, 10.75, 4.17], [4.18, 13.51, 3.57], [11.13, 6.27, 4.01], [3.72, 7.95, 12.7], [8.26, 11.58, 10.2], [8.2, 1.68, 6.57], [2.62, 6.68, 9.64]], "S": [[10.16, 5.03, 12.81], [6.92, 2.19, 4.8], [7.35, 13.52, 10.89], [10.0, 0.48, 5.9], [13.6, 5.38, 8.47], [10.36, 6.43, 7.52], [3.86, 2.52, 0.17], [7.97, 12.22, 0.18], [10.49, 8.38, 4.44], [5.89, 5.02, 8.61], [2.55, 11.47, 8.01], [5.61, 5.55, 1.71], [11.32, 9.62, 1.13], [12.97, 5.71, 5.18], [2.81, 6.12, 13.55], [11.51, 2.5, 3.47], [9.44, 4.96, 4.58], [1.03, 12.08, 6.84], [4.13, 11.27, 3.69], [0.92, 7.9, 10.44], [11.58, 2.75, 10.36], [5.67, 8.23, 13.75], [4.0, 14.01, 5.7], [2.57, 4.53, 10.23], [14.18, 7.73, 14.08], [4.39, 7.65, 10.59], [5.81, 0.13, 2.31], [3.28, 8.48, 2.11], [8.07, 10.5, 13.29], [13.48, 1.79, 6.3], [13.14, 10.61, 12.23]], "Se": [[8.12, 7.21, 11.27], [11.62, 5.96, 1.73], [8.77, 3.54, 7.87], [7.81, 12.52, 4.52], [4.47, 13.24, 13.14], [11.77, 13.41, 10.8], [12.24, 11.68, 4.2], [10.36, 1.03, 11.04], [9.3, 12.3, 8.19], [6.47, 10.07, 9.92], [14.01, 4.83, 12.15], [13.16, 9.07, 7.03], [3.47, 3.13, 6.43], [7.41, 1.53, 13.72], [14.02, 2.61, 1.05], [11.62, 7.73, 10.83], [9.74, 10.72, 11.86], [6.51, 9.89, 6.38], [3.13, 13.37, 9.08], [6.86, 9.18, 2.5], [0.5, 2.18, 8.02], [6.02, 4.75, 12.2], [11.57, 13.13, 0.58], [0.6, 11.33, 1.25], [13.69, 12.62, 8.37], [10.01, 0.92, 3.72], [14.18, 8.46, 3.4], [2.34, 14.2, 2.23], [7.74, 8.28, 9.16], [4.68, 1.77, 10.74], [0.9, 13.7, 12.92], [12.13, 1.99, 13.94], [2.64, 10.08, 12.75], [2.42, 5.02, 2.92], [6.54, 0.74, 7.95], [0.6, 1.14, 11.31], [5.52, 6.1, 5.02], [0.69, 2.0, 4.52], [2.81, 6.91, 7.31]]}}, "density": {"method": "The volume that VASP's r²SCAN+rVV10 gave after the learned potential's quench.", "known_error": "It was about 4% under the measured density in 32 chalcogenide glasses and films.", "g_per_cm3": 3.57}, "thermal_conductivity": {"method": "Calculated by the harmonic theory of Allen and Feldman, in r²SCAN+rVV10 without spin, by our plane-wave PAW DFT code. That relaxed the cell's atoms again at its volume, to 0.003 eV/Å, and found its force constants by perturbation theory, at 300 eV and Γ. They were interpolated to 4×4×4 wavevectors, with the long-ranged forces of the Born charges. A mode's diffusivity sums its couplings to the others by the heat flux, and we gave that sum's delta function a Gaussian's standard deviation of 0.51 meV, which is four spacings of the lower half of the modes. The modes have Bose–Einstein statistics, and the structure is frozen at every temperature. Anharmonicity, the long free paths of sound waves, any electrons' heat and a film's interfaces are left out.", "known_error": "It usually reads low, and it failed its check on changes. For about 35 chalcogenide glasses and films at room temperature, it gave a median of about 0.75 of the measured value, and 0.6 to 1.15 for eight in ten. Most bulk selenides read about 0.7, as did Ge₂Sb₂Te₅, the best-measured film, while one laboratory's films and two Te-rich glasses mostly read high. It followed the changes among bulk Ge–Ga–Se glasses, but among like tellurides it did worse than assuming none. Other temperatures are unchecked, and many such glasses soften or crystallise below 600 K.", "at_300_k_w_per_m_k": 0.156, "along_x_y_and_z_at_300_k_w_per_m_k": [0.104, 0.159, 0.204], "by_temperature_w_per_m_k": {"100 K": 0.135, "150 K": 0.146, "200 K": 0.151, "250 K": 0.154, "300 K": 0.156, "400 K": 0.157, "500 K": 0.158, "600 K": 0.159}}, "dielectric_response": {"method": "Perturbation theory in r²SCAN+rVV10 by our DFT code, on one shifted k-point, with the ions' part from the harmonic modes at Γ. One soft mode can dominate that part in a cell.", "known_error": "These weren't checked against measurements, and defect levels in a quenched cell's gap can inflate them. In 99 chalcogenide cells the electronic constant was a median 6% above that of a method in VASP, and the static one 9%.", "electronic_dielectric_constant": 5.46, "static_dielectric_constant": 7.19, "mean_born_charges_e": {"As": 1.81, "Ge": 2.44, "S": -1.15, "Se": -0.8}}, "run_times": ["r²SCAN+rVV10 relaxation, perturbation theory with a field and Allen–Feldman sums in our DFT code (99 atoms): 891 s on 16 vCPUs (AMD EPYC)."]}